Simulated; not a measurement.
{"formula": "MgBe2As2", "space_group": "P-3m1", "property": "Seebeck coefficient against doping and temperature", "of": {"carriers": "electrons"}, "method": {"name": "Boltzmann equation at a constant relaxation time, on HSE06's bands with spin–orbit coupling, as our own script fitted them to its levels and r²SCAN's", "program": "The DFT code and BoltzTraP2 26.3.1", "known_error": "In our tests on 16 doped crystals with gaps under 1 eV in r²SCAN, it missed 66 measured coefficients by 20 μV/K in the median, and nine in ten by under 70."}, "notes": ["BoltzTraP2 interpolated the bands from 153 k-points that symmetry leaves distinct, and misses further points near the edges by about 1 meV.", "Each mass is that of one parabolic band with as many electrons and the same conductivity or Seebeck coefficient. Those are of the electrons alone, and count the undoped crystal's own among them.", "The values without an axis are for grains of all orientations side by side.", "While one sign of carrier conducts, the coefficient depends on how the relaxation time changes with energy, and not on its length. The second set of values has scattering in proportion to the density of states, which in doped crystals missed measurements by more, nearly always falling short, and sometimes had the wrong sign.", "Doping only moves the Fermi level in the static crystal's bands, which is crude at 10²¹ per cm³. Phonon drag and polarons are left out, and whether the crystal can be so doped or so heated isn't calculated."], "caution": "Some of these results are doubtful; see the notes after them.", "values": {"net_doping_per_cm3": [1e+18, 1e+19, 1e+20, 1e+21], "seebeck_coefficient_microvolt_per_K": {"300 K": [-398, -208, -65, null], "600 K": [-488, -292, -119, null], "900 K": [-506, -344, -162, null]}, "seebeck_coefficient_with_scattering_by_density_of_states_microvolt_per_K": {"300 K": [-350, -166, -43, null], "600 K": [-440, -247, -85, null], "900 K": [-468, -296, -120, null]}, "seebeck_coefficient_by_axis_microvolt_per_K": {"a": {"300 K": [-398, -208, -65, null], "600 K": [-488, -292, -119, null], "900 K": [-491, -344, -162, null]}, "c": {"300 K": [-398, -208, -65, null], "600 K": [-488, -292, -119, null], "900 K": [-525, -344, -162, null]}}, "conductivity_over_relaxation_time_1e18_per_ohm_m_s": {"300 K": [0.095, 0.95, 9.3, null], "600 K": [0.094, 0.94, 9.2, null], "900 K": [0.099, 0.92, 9.1, null]}, "conductivity_over_relaxation_time_by_axis_1e18_per_ohm_m_s": {"a": {"300 K": [0.081, 0.8, 7.9, null], "600 K": [0.079, 0.79, 7.8, null], "900 K": [0.085, 0.78, 7.7, null]}, "c": {"300 K": [0.12, 1.2, 12, null], "600 K": [0.12, 1.2, 12, null], "900 K": [0.13, 1.2, 12, null]}}, "undoped_seebeck_coefficient_microvolt_per_K": {"600 K": -234, "900 K": -188}, "undoped_seebeck_coefficient_with_scattering_by_density_of_states_microvolt_per_K": {"600 K": -266, "900 K": -272}, "undoped_seebeck_coefficient_by_axis_microvolt_per_K": {"a": {"600 K": -53, "900 K": -59}, "c": {"600 K": -599, "900 K": -437}}, "undoped_conductivity_over_relaxation_time_1e18_per_ohm_m_s": {"600 K": 0.0011, "900 K": 0.031}, "undoped_conductivity_over_relaxation_time_by_axis_1e18_per_ohm_m_s": {"a": {"600 K": 0.0011, "900 K": 0.031}, "c": {"600 K": 0.0011, "900 K": 0.032}}, "undoped_carriers_of_each_sign_per_cm3": {"600 K": 7200000000000000.0, "900 K": 2.2e+17}, "fermi_level_above_the_conduction_band_bottom_eV": {"300 K": [-0.05, 0.02, 0.16, null], "600 K": [-0.16, -0.04, 0.15, null], "900 K": [-0.29, -0.11, 0.12, null]}, "conductivity_mass_in_electron_masses": {"300 K": [0.3, 0.3, 0.3, null], "600 K": [0.3, 0.3, 0.31, null], "900 K": [0.3, 0.31, 0.31, null]}, "seebeck_mass_in_electron_masses": {"300 K": [0.48, 0.48, 0.48, null], "600 K": [0.48, 0.48, 0.48, null], "900 K": [0.48, 0.48, 0.49, null]}, "highest_power_factor_over_relaxation_time_1e10_W_per_m_K2_s": {"300 K": 4.7, "600 K": 13, "900 K": 29}, "doping_at_that_power_factor_per_cm3": {"300 K": 3e+19, "600 K": 8e+19, "900 K": 6e+20}, "seebeck_coefficient_at_that_power_factor_microvolt_per_K": {"300 K": -130, "600 K": -131, "900 K": -75}, "with_a_coefficient_of_at_least_100_microvolt_per_K": {"highest_power_factor_over_relaxation_time_1e10_W_per_m_K2_s": {"900 K": 25}, "doping_at_that_power_factor_per_cm3": {"900 K": 3e+20}, "seebeck_coefficient_at_that_power_factor_microvolt_per_K": {"900 K": -102}}, "gap_of_these_bands_eV": 0.84}, "structure": {"cell": {"a": 3.779, "c": 6.416}, "sites": [["Mg", "1a", 0, 0, 0], ["Be", "2d", "1/3", "2/3", 0.375], ["As", "2d", "1/3", "2/3", 0.7362]], "relaxed_in": "r²SCAN", "starting_structure": "a calculated one from the Materials Project"}, "ground_state": {"method": "r²SCAN", "program": "dft", "energy_above_hull_meV_per_atom": 0, "magnetic_order": "none"}, "notes_on_the_results": {"notes": ["The bands are r²SCAN's, corrected by a fit to HSE06's own levels at 61 k-points. Near the edges the fit misses a point that is left out of it by about 2 meV, on average.", "The bands have a gap of 0.84 eV, against a gap of 0.75 eV in r²SCAN with spin–orbit coupling.", "Within 0.3 eV of their bottom, the conduction bands have minima at K (2 valleys). Valleys with a barrier of under 15 meV between them count as one.", "The undoped crystal's own electrons and holes change the coefficient by 10 μV/K or more up to 10¹⁸ per cm³ at 900 K, and the second set's often at heavier doping and lower temperature too. Those values hang on the gap, and on giving electrons and holes the same relaxation time.", "The undoped values hang on the gap, and the coefficient above all on the assumption that electrons and holes have the same relaxation time. At 600 K they hold only for a perfect crystal, since a real one's defects can outnumber so few carriers. At 300 K the gap is too wide for the sums to give them.", "A null Seebeck coefficient at one doping is where the Fermi level would lie over 0.5 eV beyond the gap, which wasn't calculated.", "The highest power factor is sought among the dopings of 10¹⁷ to 10²¹ per cm³ that give the coefficient the carriers' own sign, and leave the Fermi level within 0.5 eV of the gap. At 900 K it is still rising at one of those limits. At 900 K its coefficient is under 100 μV/K in size, so the carriers' own conduction of heat would leave a poor thermoelectric.", "The remaining notes are on the crystal's structure and ground state.", "At its size, the gap in r²SCAN is typically 20 to 40% too narrow, by our tests, and can be under half the real one."]}, "run_times": {"this_property": ["r²SCAN+SOC single point with band energies, 2 runs (5 atoms, 288 k-points): 7 s (bands at 85 k-points) and 9 s (bands at 69 k-points) on 16 vCPUs (AMD EPYC).", "r²SCAN+SOC single point with band energies, 2 runs (5 atoms, 288 k-points): 11 s (bands at 44 k-points) and 11 s (bands at 24 k-points) on 4 vCPUs (AMD EPYC).", "Gaussian-process model of a hybrid's correction to the bands, 3 runs: 1 s each on 4 vCPUs, summing to 3 s.", "HSE06+SOC single point with band energies, 2 runs (5 atoms, 144 k-points, light settings): 46 s (bands at 21 k-points) and 53 s (bands at 16 k-points) on 16 vCPUs (AMD EPYC).", "BoltzTraP2, band interpolation and Boltzmann transport (5 atoms, 5 bands, 153 irreducible k-points): 6 s on 4 vCPUs (Intel Xeon).", "BoltzTraP2, band interpolation and search for valleys (5 atoms, 5 bands, 153 irreducible k-points): 3 s on 4 vCPUs (Intel Xeon).", "Together these used 33 vCPU-minutes."]}}